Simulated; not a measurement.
{"formula": "Ba3V4(PO4)6", "space_group": "P2_1", "property": "Bader charges", "method": {"name": "r²SCAN+U (U = 1 eV on V), with Bader's analysis of the density", "program": "our DFT code", "known_error": "In our tests on over 100 crystals, our DFT code's and VASP's mean charges of an element differed by 0.01 e in the median, and by about 0.3 e at most, in perchlorates, where our DFT code's match a calculation with all the electrons."}, "notes": ["Sites are numbered by element in the order of the structure's list, and are given only where an element's atoms differ by 0.05 e or more.", "A Bader charge is not an oxidation state: in a salt it's usually smaller, and in an alloy it also counts how the atoms share the space.", "Our own script averages the atoms' charges, and gives any maximum of the density on a bond between two like atoms of a non-metal or metalloid to those atoms.", "The remaining notes are on the crystal's structure and ground state.", "In our tests on oxides, the gap in r²SCAN with a U missed measured ones by 0.5 eV on average, and was about as often too wide as too narrow.", "r²SCAN+U can choose the wrong magnetic order, or give one to a crystal that really has none."], "caution": "The crystal's structure or ground state is in some doubt; see the notes after the results.", "values": {"mean_charges_e": {"Ba": 1.69, "V": 2.07, "P": 3.89, "O": -1.53}, "charges_of_unlike_sites_e": {"O1": -1.52, "O2": -1.55, "O3": -1.51, "O4": -1.56, "O5": -1.49, "O6": -1.51, "O7": -1.54, "O8": -1.49, "O9": -1.53, "O10": -1.54, "O11": -1.55, "O12": -1.52, "O13": -1.52, "O14": -1.52, "O15": -1.55, "O16": -1.53, "O17": -1.52, "O18": -1.53, "O19": -1.53, "O20": -1.54, "O21": -1.52, "O22": -1.55, "O23": -1.55, "O24": -1.53}, "mean_basin_volumes_Å3": {"Ba": 24.3, "V": 7.9, "P": 2.8, "O": 14.7}}, "structure": {"cell": {"a": 9.888, "b": 9.925, "c": 9.967, "beta": 90.09}, "sites": [["Ba", "2a", 0.0717, 0, 0.1962], ["Ba", "2a", 0.2925, 0.2418, 0.9542], ["Ba", "2a", 0.4303, 0.8676, 0.6648], ["V", "2a", 0.0808, 0.8507, 0.8328], ["V", "2a", 0.1467, 0.2964, 0.5995], ["V", "2a", 0.3564, 0.5929, 0.1041], ["V", "2a", 0.4092, 0.0261, 0.3363], ["P", "2a", 0.0392, 0.6622, 0.1162], ["P", "2a", 0.1256, 0.9824, 0.5234], ["P", "2a", 0.2312, 0.3144, 0.2912], ["P", "2a", 0.2763, 0.5676, 0.7897], ["P", "2a", 0.3698, 0.9042, 0.0202], ["P", "2a", 0.4576, 0.2141, 0.6274], ["O", "2a", 0.0131, 0.5109, 0.0996], ["O", "2a", -0.0043, 0.7263, 0.9803], ["O", "2a", 0.0113, 0.9023, 0.4571], ["O", "2a", 0.0481, 0.2342, 0.7791], ["O", "2a", 0.0917, 0.1323, 0.5104], ["O", "2a", 0.0808, 0.2932, 0.261], ["O", "2a", 0.1597, 0.9421, 0.6673], ["O", "2a", 0.1892, 0.6889, 0.1443], ["O", "2a", 0.1991, 0.7011, 0.7803], ["O", "2a", 0.1978, 0.4609, 0.7124], ["O", "2a", 0.23, 0.9257, 0.9541], ["O", "2a", 0.2575, 0.3554, 0.4353], ["O", "2a", 0.2521, 0.9523, 0.4367], ["O", "2a", 0.2827, 0.5152, 0.9361], ["O", "2a", 0.3012, 0.411, 0.1922], ["O", "2a", 0.2984, 0.1757, 0.2563], ["O", "2a", 0.3112, 0.2137, 0.6827], ["O", "2a", 0.3515, 0.9353, 0.1686], ["O", "2a", 0.4188, 0.5958, 0.7378], ["O", "2a", 0.4282, 0.7622, 0.0009], ["O", "2a", 0.4558, 0.6429, 0.2668], ["O", "2a", 0.463, 1.0061, 0.9491], ["O", "2a", 0.4662, 0.1317, 0.4986], ["O", "2a", 0.4969, 0.8575, 0.4032]], "relaxed_in": "r²SCAN+U (U = 1 eV on V)", "starting_structure": "a calculated one from the Materials Project"}, "ground_state": {"method": "r²SCAN+U", "program": "our DFT code", "energy_above_hull_meV_per_atom": 0, "magnetic_order": "ferromagnetic", "kind_of_order_is_decided_in_this_method": false}, "notes_on_the_results": {"notes": ["The basins leave out 3% of the cell, where the density is under 0.001 electrons per bohr³.", "The remaining notes are on the crystal's structure and ground state.", "The magnetic order is undecided, since the lowest states are too close to rank with confidence.", "The gap depends on the order: in r²SCAN+U and on the same k-points, another state, with opposed spins and no net moment, has a gap that is 0.10 eV wider."]}, "run_times": {"this_property": ["Our DFT code, r²SCAN+U single point with Bader charges (74 atoms, 48 k-points, spin-polarised): 13 min on 16 vCPUs (AMD EPYC)."]}}